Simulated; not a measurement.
{"formula": "Cs2NaAlCl6", "space_group": "Fm-3m", "property": "Bader charges", "method": {"name": "r²SCAN+rVV10, with Bader's analysis of the density", "program": "our DFT code", "known_error": "In our tests on over 100 crystals, our DFT code's and VASP's mean charges of an element differed by 0.01 e in the median, and by about 0.3 e at most, in perchlorates, where our DFT code's match a calculation with all the electrons."}, "notes": ["A Bader charge is not an oxidation state: in a salt it's usually smaller, and in an alloy it also counts how the atoms share the space.", "Our own script averages the atoms' charges, and gives any maximum of the density on a bond between two like atoms of a non-metal or metalloid to those atoms.", "The remaining notes are on the crystal's structure and ground state.", "The gap of a halide in r²SCAN+rVV10 is typically 25 to 35% too narrow, by our tests."], "values": {"mean_charges_e": {"Cs": 0.87, "Na": 0.89, "Al": 2.48, "Cl": -0.85}, "mean_basin_volumes_Å3": {"Cs": 34.9, "Na": 9.0, "Al": 4.2, "Cl": 30.2}}, "structure": {"cell": {"a": 10.187}, "sites": [["Cs", "8c", 0.25, 0.25, 0.25], ["Na", "4a", 0, 0, 0], ["Al", "4b", 0.5, 0.5, 0.5], ["Cl", "24e", 0.2704, 0, 0]], "relaxed_in": "r²SCAN+rVV10", "starting_structure": "a calculated one from the Open Quantum Materials Database"}, "ground_state": {"method": "r²SCAN+rVV10", "program": "our DFT code", "energy_above_hull_meV_per_atom": 0, "magnetic_order": "none"}, "run_times": {"this_property": ["Our DFT code, r²SCAN+rVV10 single point with Bader charges (10 atoms, 5×5×5 k-mesh): 17 s on 4 vCPUs (AMD EPYC)."]}}